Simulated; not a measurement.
{"formula": "Zr4AlC2", "space_group": "Cmcm", "property": "plasma frequency and Fermi velocity", "method": {"name": "r²SCAN", "program": "The DFT code and BoltzTraP2 26.3.1", "known_error": "In our tests on 28 metals, its plasma frequencies missed the measured ones by 13% in the median and were mostly too high, most of all in the magnets Fe and FeSn, at 1.7 and 2.6 times the measured."}, "notes": ["BoltzTraP2 interpolated the bands from 420 irreducible k-points. The sums over the Fermi surface are at 300 K, without spin–orbit coupling. The plasma frequency is Drude's, unscreened. All electrons are taken to have one mean free path λ, which isn't calculated. Correlations that make electrons heavier are left out."], "values": {"plasma_frequency_eV": 3.37, "rms_fermi_velocity_1e5_m_per_s": 4.06, "resistivity_times_mean_free_path_1e-16_ohm_m2": 18.2, "lowest_plasma_frequency_eV": 2.6, "highest_plasma_frequency_eV": 4.39, "resistivity_times_mean_free_path_along_best_axis_1e-16_ohm_m2": 11.3, "resistivity_times_mean_free_path_along_worst_axis_1e-16_ohm_m2": 29.4}, "structure": {"cell": {"a": 3.425, "b": 11.425, "c": 11.982}, "sites": [["Zr", "4a", 0, 0, 0], ["Zr", "4c", 0, 0.4199, 0.25], ["Zr", "8f", 0, 0.261, 0.6051], ["Al", "4c", 0, 0.1098, 0.25], ["C", "8f", 0, 0.3637, 0.0598]], "relaxed_in": "r²SCAN", "starting_structure": "a calculated one from the Alexandria database"}, "ground_state": {"method": "r²SCAN", "program": "dft", "energy_above_hull_meV_per_atom": 62, "magnetic_order": "none"}, "notes_on_the_results": {"notes": ["The plasma frequency is 4.39 eV along a, 2.84 along b and 2.60 along c, with a root mean square of 3.37. On their own k-mesh, these sums have 0.44 states per eV and atom at the Fermi level.", "The resistivity times λ is 11.3 × 10⁻¹⁶ Ω m² along a, 23.4 along b and 29.4 along c, with a harmonic mean of 18.2."]}, "run_times": {"this_property": ["r²SCAN single point with band energies, 5 runs (14 atoms, 192 k-points): from 11 s (bands at 68 k-points) to 20 s (bands at 320 k-points) on 16 vCPUs (AMD EPYC), summing to 83 s.", "BoltzTraP2, band interpolation and Boltzmann transport, 3 runs (14 atoms, 7 bands): from 3 s (68 irreducible k-points) to 4 s (420 irreducible k-points) on 4 vCPUs (Intel Xeon), summing to 10 s.", "Together these used 23 vCPU-minutes."]}}